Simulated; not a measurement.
{"material": "amorphous Ge₂₈Se₆₂S₁₀", "family": "infrared chalcogenide glasses", "design": {"base": "Se", "second": "Ge", "second_percent": 28, "third": "S", "third_percent": 10, "fourth": null, "fourth_percent": 0}, "nominal_atomic_percent": {"Ge": 28.0, "S": 10.0, "Se": 62.0}, "method": "One cell of this glass, which learned potentials quenched from the melt and DFT then relaxed. One cell's values scatter about the glass's. The melts were cooled under a load, which was chosen to bring six trial glasses near their measured densities. So fast a quench leaves more disorder than a real glass has, and the composition may really crystallise or unmix. VASP then calculated the cells in r²SCAN+rVV10 at one k-point, without spin. A learned potential proposes how the ions follow a strain or a field, and directions in which it slides are pinned. That can leave one cell's modulus a fifth too high. The moduli are Voigt's averages, an upper bound. Neighbours are counted within 0.4 Å of the sum of their covalent radii but not across four-membered rings, and their means are over the atoms. The mean bond length averages each kind of bond's median. The formation energy is from the elements' crystals and molecules, with no correction. The electrons' responses are plain r²SCAN's. The spectrum is of independent electrons on a finer mesh, with the empty bands raised by HSE06's shift. Tauc's line is fitted where α is 100,000 to 400,000 per cm. The index is at 1550 nm, from that spectrum alone. The index leaves out the defects' absorption, below the Tauc gap or under 0.25 eV in r²SCAN. A nearly gapless cell's index can be a fifth from the others'.", "check_against_measurements": {"summary": "Against measurements on chalcogenide films and glasses, this method's mean error, and its root-mean-square error in a change, were: density 3% low and 4% (32 cases, and 1 with no value); Young's modulus 14% low and 20% (32 cases); index 7% high and 11% (18 cases); dielectric constant κ 4% high and 24% (8 cases, and 2 with no value); Tauc gap 22% low and 29% (27 cases). Over amorphous materials of all sorts, they were 1% high and 2% for 50 bond lengths, and 1% high and 13% for 53 coordination numbers. Between like materials the Tauc gap did no better than predicting no change. There were too few cases to judge dielectric constant κ. No formation energy or thermal conductivity was compared.", "properties": {"density": {"bar": "met", "least_change_taken_as_resolved": "10%"}, "Young's modulus": {"bar": "missed, with an error in a change of 20%, against a bar of 13% and 44% for predicting no change", "least_change_taken_as_resolved": "22%"}, "refractive index": {"bar": "missed, with an error in a change of 11%, against a bar of 3.5% and 22% for predicting no change", "least_change_taken_as_resolved": "13%"}, "mean bond length": {"bar": "missed, with an error in a change of 2.7% among films, against a bar of 2% and 22% for predicting no change", "least_change_taken_as_resolved": "4%"}, "mean coordination number": {"bar": "missed, with an error in a change of 13% (15% among films), against a bar of 10% and 69% for predicting no change", "least_change_taken_as_resolved": "17%"}}, "failed": {"Tauc gap, between like materials": "an error in a change of 29%, against a bar of 9% and 24% for predicting no change"}}, "atoms_in_the_cell": {"Ge": 28, "S": 10, "Se": 62}, "density_g_per_cm3": 3.938, "youngs_modulus_gpa": 15.4, "mean_coordination": 2.56, "mean_bond_length_angstrom": 2.356, "formation_energy_ev_per_atom": -0.17, "bulk_modulus_gpa": 12.107, "shear_modulus_gpa": 5.978, "failures": [], "structure_from_the_learned_potential": {"cubic_cell_side_angstrom": 14.513, "positions_angstrom": {"Ge": [[7.032, 9.715, 5.362], [8.659, 3.026, 3.15], [9.147, 5.557, 10.744], [0.224, 10.196, 1.214], [7.432, 7.35, 12.426], [3.104, 0.605, 11.712], [3.96, 8.249, 11.557], [11.715, 14.441, 6.531], [1.936, 6.408, 7.104], [9.998, 9.472, 6.016], [13.725, 10.492, 12.411], [4.851, 13.308, 14.227], [3.914, 4.285, 5.239], [13.483, 12.968, 3.662], [6.795, 3.678, 6.234], [3.282, 3.779, 1.597], [0.92, 8.808, 9.785], [11.195, 4.328, 1.044], [1.414, 3.51, 13.21], [3.621, 0.947, 7.024], [13.77, 14.096, 11.339], [13.117, 8.091, 6.915], [10.325, 0.038, 10.041], [12.164, 1.962, 3.547], [0.811, 13.571, 6.64], [7.823, 14.06, 12.589], [11.081, 12.633, 12.96], [12.044, 4.272, 12.637]], "S": [[10.972, 4.274, 10.654], [1.483, 6.54, 9.418], [11.404, 2.659, 14.057], [0.909, 10.97, 13.764], [2.866, 13.494, 13.196], [5.957, 11.474, 13.579], [6.092, 8.454, 10.987], [4.278, 1.866, 8.956], [10.421, 12.479, 10.822], [2.987, 4.441, 7.264]], "Se": [[5.92, 5.462, 4.934], [6.159, 0.71, 13.79], [13.971, 0.613, 2.827], [1.072, 0.856, 10.52], [5.074, 7.861, 7.693], [2.661, 1.505, 1.214], [10.11, 1.24, 2.568], [0.586, 1.842, 0.147], [13.962, 8.279, 11.533], [11.406, 7.54, 8.461], [13.919, 8.005, 0.875], [3.309, 7.963, 6.044], [9.554, 7.784, 11.468], [7.379, 4.97, 12.216], [4.885, 0.115, 10.182], [2.228, 10.09, 2.511], [6.346, 12.095, 2.792], [2.898, 9.96, 10.299], [11.573, 10.343, 13.38], [8.361, 5.699, 8.498], [2.233, 7.738, 2.895], [9.675, 14.358, 7.754], [3.522, 2.883, 12.301], [6.559, 2.186, 2.387], [7.166, 8.084, 0.139], [14.262, 4.26, 11.682], [9.307, 13.354, 14.312], [8.729, 11.365, 5.343], [2.235, 4.502, 3.666], [9.083, 4.981, 1.912], [11.348, 13.021, 4.684], [8.526, 1.197, 11.062], [12.129, 9.078, 4.991], [12.328, 1.224, 10.325], [3.21, 6.056, 10.704], [11.591, 6.113, 14.05], [13.017, 13.902, 13.564], [2.449, 12.625, 8.097], [8.422, 7.789, 5.412], [2.112, 5.262, 0.167], [0.907, 12.168, 4.745], [13.324, 13.306, 7.828], [1.398, 1.35, 6.34], [12.837, 11.412, 2.009], [8.929, 3.077, 5.539], [14.436, 7.408, 3.076], [12.762, 4.146, 2.832], [5.785, 10.036, 7.39], [5.635, 4.061, 1.248], [6.673, 12.182, 11.622], [13.981, 11.856, 10.502], [5.028, 7.098, 0.201], [4.371, 13.124, 2.077], [10.436, 9.678, 8.336], [14.248, 6.047, 6.308], [4.243, 13.208, 6.684], [12.28, 2.161, 5.929], [0.179, 9.688, 7.728], [3.482, 8.643, 13.834], [4.989, 2.082, 5.365], [5.886, 9.806, 3.246], [6.709, 3.946, 8.577]]}}, "structure_relaxed_by_dft": {"cubic_cell_side_angstrom": 14.514, "positions_angstrom": {"Ge": [[6.953, 9.689, 5.431], [8.59, 3.097, 3.178], [9.215, 5.535, 10.778], [0.155, 10.259, 1.15], [7.453, 7.398, 12.376], [3.176, 0.584, 11.787], [4.028, 7.954, 11.675], [11.671, 14.478, 6.514], [1.704, 6.348, 7.108], [9.961, 9.46, 6.068], [13.801, 10.441, 12.292], [4.958, 13.267, 14.228], [3.793, 4.306, 5.246], [13.412, 13.031, 3.644], [6.734, 3.757, 6.283], [3.253, 3.801, 1.602], [0.954, 8.567, 9.671], [11.159, 4.322, 1.03], [1.518, 3.546, 13.175], [3.577, 0.969, 7.092], [13.866, 14.094, 11.272], [13.135, 8.084, 6.808], [10.411, 0.121, 10.041], [12.107, 2.022, 3.575], [0.742, 13.562, 6.681], [7.934, 14.064, 12.599], [11.196, 12.657, 12.916], [12.11, 4.227, 12.638]], "S": [[11.054, 4.26, 10.635], [1.165, 6.402, 9.241], [11.418, 2.633, 14.081], [0.947, 10.928, 13.697], [2.948, 13.429, 13.241], [6.109, 11.461, 13.547], [6.14, 8.62, 11.072], [4.268, 1.88, 9.008], [10.528, 12.54, 10.771], [2.825, 4.387, 7.238]], "Se": [[5.816, 5.45, 4.877], [6.243, 0.7, 13.792], [13.915, 0.691, 2.843], [1.17, 0.883, 10.552], [4.96, 7.767, 7.704], [2.705, 1.507, 1.213], [10.053, 1.315, 2.581], [0.663, 1.861, 0.112], [13.874, 8.259, 11.412], [11.442, 7.445, 8.365], [13.798, 8.093, 0.813], [3.21, 7.832, 6.057], [9.638, 7.759, 11.474], [7.373, 4.996, 12.155], [4.917, 0.116, 10.191], [2.083, 10.136, 2.575], [6.434, 11.999, 2.793], [2.866, 9.718, 10.402], [11.635, 10.362, 13.284], [8.419, 5.722, 8.508], [2.134, 7.775, 2.808], [9.651, 14.478, 7.787], [3.634, 2.863, 12.318], [6.516, 2.201, 2.395], [7.346, 8.067, 0.138], [14.316, 4.288, 11.685], [9.421, 13.327, 14.308], [8.653, 11.366, 5.46], [2.154, 4.494, 3.632], [9.024, 4.997, 1.845], [11.261, 13.062, 4.66], [8.657, 1.273, 11.152], [12.04, 9.105, 4.943], [12.442, 1.265, 10.278], [3.768, 5.769, 11.286], [11.592, 6.082, 14.028], [13.125, 13.938, 13.504], [2.366, 12.553, 8.124], [8.364, 7.773, 5.514], [2.116, 5.286, 0.181], [0.814, 12.199, 4.741], [13.211, 13.257, 7.814], [1.322, 1.352, 6.471], [12.794, 11.56, 1.906], [8.881, 3.185, 5.57], [14.352, 7.415, 2.997], [12.705, 4.197, 2.848], [5.631, 9.962, 7.428], [5.615, 4.05, 1.216], [6.812, 12.194, 11.605], [14.09, 11.873, 10.423], [5.133, 7.275, 0.431], [4.478, 13.076, 2.068], [10.462, 9.572, 8.384], [14.175, 6.103, 5.912], [4.153, 13.218, 6.736], [12.238, 2.203, 5.948], [0.153, 9.671, 7.694], [3.667, 8.777, 13.922], [4.938, 2.128, 5.406], [5.872, 9.736, 3.271], [6.585, 4.187, 8.613]]}}, "run_times": ["melt and quench on a learned NEP in LAMMPS, and an anneal on PET-MAD-S 1.6, 6 runs (100 atoms): 1,118 to 1,173 s each on 4 vCPUs (AMD EPYC).", "r²SCAN+rVV10 relaxation in VASP, 6 runs (100 atoms): 340 to 1,731 s each on 16 vCPUs (AMD EPYC, Intel Xeon).", "r²SCAN response to a field in VASP, 4 runs (100 atoms): 1,503 to 2,465 s each on 16 vCPUs (AMD EPYC).", "r²SCAN+rVV10 force constants in VASP, 4 runs (100 atoms): 532 to 668 s each on 16 vCPUs (AMD EPYC).", "r²SCAN+rVV10 elastic constants in VASP, 6 runs (100 atoms): 816 to 2,507 s each on 16 vCPUs (AMD EPYC, Intel Xeon).", "HSE06 levels in VASP, 4 runs (100 atoms): 161 to 336 s each on 16 vCPUs (AMD EPYC).", "r²SCAN optical spectrum in VASP, 4 runs (100 atoms): 415 to 795 s each on 16 vCPUs (AMD EPYC, Intel Xeon)."]}